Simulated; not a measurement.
{"formula": "Sr3B6O11F2", "space_group": "P2_1", "property": "band gap under pressure", "method": {"name": "r²SCAN, from cells of slightly less and more volume with the shape and atoms relaxed, at 0 K", "program": "dft", "known_error": "In our tests of r²SCAN on nine mostly stiff crystals without moments, the gap's dE/d ln V was on average 1.0 eV from the measured one and its dE/dP 7 meV per GPa, though a soft crystal's error per GPa can be many times that."}, "notes": ["The remaining notes are on the crystal's structure and ground state.", "The gap in r²SCAN is typically 20 to 30% too narrow, by our tests."], "structure": {"cell": {"a": 6.386, "b": 8.251, "c": 9.391, "beta": 101.55}, "sites": [["Sr", "2a", 0.0192, 0, 0.2369], ["Sr", "2a", 0.4354, 0.6391, 0.4683], ["Sr", "2a", 0.4536, 0.1555, 0.9474], ["B", "2a", 0.0094, 0.3154, 0.4439], ["B", "2a", 0.0698, 0.6382, 0.1436], ["B", "2a", 0.1044, 0.8607, 0.9369], ["B", "2a", 0.1078, 0.0988, 0.6272], ["B", "2a", 0.27, 0.3782, 0.2101], ["B", "2a", 0.3289, 0.8543, 0.7334], ["O", "2a", 0.0135, 0.1935, 0.7277], ["O", "2a", 0.0518, 0.4772, 0.4487], ["O", "2a", 0.0779, 0.0367, 0.9571], ["O", "2a", 0.0881, 0.292, 0.1628], ["O", "2a", 0.136, 0.7843, 0.079], ["O", "2a", 0.1622, 0.2111, 0.5148], ["O", "2a", 0.1809, 0.7518, 0.6281], ["O", "2a", 0.2726, 0.5435, 0.2003], ["O", "2a", 0.2959, 0.8265, 0.8785], ["O", "2a", 0.3075, 0.0237, 0.692], ["O", "2a", 0.4518, 0.295, 0.2727], ["F", "2a", 0.3357, 0.4404, 0.9021], ["F", "2a", 0.3722, 0.9209, 0.3884]], "relaxed_in": "r²SCAN", "starting_structure": "a measured one from the Crystallography Open Database"}, "values": {"gap_slope_with_pressure_meV_per_GPa": 78.9, "gap_slope_with_log_volume_eV": -6.92, "least_direct_gap_slope_with_log_volume_eV": -6.92, "hydrostatic_bulk_modulus_GPa": 87.7}, "ground_state": {"method": "r²SCAN", "program": "dft", "energy_above_hull_meV_per_atom": 0, "band_gap_eV": 6.08, "magnetic_order": "none"}, "notes_on_the_results": {"notes": ["With 2% less and more volume (steps of 0.02 in ln V), and the shape and atoms relaxed, the pressure changes by +1.87 and −1.64 GPa, which is a bulk modulus of 87.7 GPa. Each 1% of volume changes a by 0.19%, b by 0.18% and c by 0.65%, and the angles too.", "The r²SCAN gap changes by +138 meV when squeezed and by −139 meV when stretched, so dE/d ln V is −6.92 eV and dE/dP is 78.9 meV per GPa.", "The gap stays direct, so the least direct gap has nearly the same slope."]}, "run_times": {"this_property": ["r²SCAN relaxation in a fixed cell, 9 runs (44 atoms, 90 k-points): from 68 s (4 steps) to 2.1 min (6 steps) on 16 vCPUs (AMD EPYC), summing to 14 min.", "r²SCAN single point with band energies, 3 runs (44 atoms, 24 k-points): from 24 s (bands at 28 k-points) to 35 s (bands at 47 k-points) on 16 vCPUs (AMD EPYC), summing to 88 s.", "Together these used 4.2 vCPU-hours."]}}